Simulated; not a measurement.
{"formula": "AuInS2", "space_group": "P2/c", "property": "Mössbauer parameters", "of": {"nucleus": "197Au"}, "method": {"name": "r²SCAN", "program": "dft", "known_error": "Those of linear gold(I) were 11 to 38% too small, and those of square-planar gold(III) up to 1.9 mm/s off, most of all where the measured one is near zero."}, "notes": ["Spin–orbit coupling is left out, which can move the gradients at and beside Au and In. In our tests it moved some heavy elements' by next to nothing, and Bi's in Bi₂Se₃ by over half.", "The remaining notes are on the crystal's structure and ground state.", "With spin–orbit coupling a gap in r²SCAN is usually too narrow, so it needn't be nearer the real one than the gap without."], "values": {"sites": {"Au": {"isomer_shift_mm_per_s": null, "quadrupole_splitting_mm_per_s": -4.59, "Vzz_1e21_V_per_m2": -43.3, "asymmetry": 0.01, "Vzz_axis": "towards a neighbouring S"}}}, "structure": {"cell": {"a": 6.984, "b": 3.929, "c": 6.62, "beta": 95.18}, "sites": [["Au", "2a", 0, 0, 0], ["In", "2f", 0.5, 0.2135, 0.25], ["S", "4g", 0.2978, 0.2569, 0.5556]], "relaxed_in": "r²SCAN", "starting_structure": "a calculated one from the Alexandria database"}, "ground_state": {"method": "r²SCAN", "program": "dft", "energy_above_hull_meV_per_atom": 30, "magnetic_order": "none"}, "notes_on_the_results": {"notes": ["The parameters are for atoms at rest. Velocities are for the γ ray of 77.3 keV. The splitting has the sign of eQVzz, for the ground level's tabulated quadrupole moment Q of +547 mb (Stone, IAEA, INDC(NDS)-0833, 2021).", "At Au the isomer shift comes out as +1.25 mm/s.", "By Löwdin's projections in the DFT code, Au's d orbitals hold 9.70 electrons, and dxy + dx²−y² − (dxz + dyz)/2 − dz² is +0.24, with z along the axis of Vzz. These counts move charge from anions to cations, so they compare only between sites with like neighbours, and to about 0.03 electron. A positive imbalance makes Vzz more positive, but uneven p orbitals, which aren't counted, often outweigh it.", "The isomer shift is against a source in Pt, from the density at the nucleus by a straight line that is fitted to the measured shifts of 12 sites. It misses those by nearly a fifth of their range, so the shift isn't given as a value.", "The remaining notes are on the crystal's structure and ground state.", "The crystal lies 30 meV per atom above another structure of this formula, one from OQMD in space group R-3m.", "At its size, the gap in r²SCAN is typically 20 to 40% too narrow, by our tests, and can be under half the real one."]}, "run_times": {"this_property": ["r²SCAN single point with electric field gradients (8 atoms, 216 k-points): 10 s on 4 vCPUs (Intel Xeon).", "r²SCAN single point (8 atoms, 216 k-points): 28 s on 4 vCPUs (Intel Xeon).", "Together these used 2.5 vCPU-minutes."]}}